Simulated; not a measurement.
{"formula": "Ce2Rh3Bi5", "space_group": "Cmc2_1", "property": "band gap", "method": {"name": "HSE06, without phonons or spin–orbit coupling", "program": "dft", "known_error": "In our tests HSE06 closed several narrow gaps, of up to 0.3 eV, and an optical one of 0.75 eV. A zero can also be false where the real crystal has a lower symmetry."}, "notes": ["The run keeps the crystal's symmetry, so it could miss a gap that needs orbitals or charges to order.", "The remaining notes are on the crystal's structure and ground state.", "r²SCAN leaves the 4f electron of trivalent Ce at the Fermi level, which can make an insulator a metal. A partly filled 4f shell has several states in r²SCAN, and a calculation can end in one that is up to 0.1 eV per atom above the lowest.", "r²SCAN can give a metal moments that are too large, or that the real one lacks, and can choose the wrong order."], "caution": "The crystal's structure or ground state is in some doubt; see the notes after the results.", "values": {"band_gap_eV": 0.0}, "structure": {"cell": {"a": 4.706, "b": 27.276, "c": 7.608}, "sites": [["Ce", "4a", 0, 0.0255, 0], ["Ce", "4a", 0, 0.3327, 0.0317], ["Rh", "4a", 0, 0.1, 0.7583], ["Rh", "4a", 0, 0.2742, 0.5569], ["Rh", "4a", 0, 0.4479, 0.7895], ["Bi", "4a", 0, 0.0955, 0.376], ["Bi", "4a", 0, 0.2021, 0.8319], ["Bi", "4a", 0, 0.2145, 0.2589], ["Bi", "4a", 0, 0.379, 0.5073], ["Bi", "4a", 0, 0.4555, 0.1678]], "relaxed_in": "r²SCAN", "starting_structure": "a calculated one from the Materials Project"}, "ground_state": {"method": "r²SCAN", "program": "dft", "energy_above_hull_meV_per_atom": 58, "band_gap_eV": 0.0, "magnetic_order": "ferrimagnetic", "kind_of_order_is_decided_in_this_method": false}, "notes_on_the_results": {"notes": ["Neither spin has a gap at the Fermi level in HSE06.", "The remaining notes are on the crystal's structure and ground state.", "The magnetic order is undecided, since the lowest states are too close to rank with confidence."]}, "run_times": {"this_property": ["HSE06 single point with band energies (20 atoms, 36 k-points, bands at 11 k-points, spin-polarised): 60 min on 32 vCPUs (Intel Xeon).", "PBEsol+U single point, with its SCF unconverged, 2 runs (20 atoms, 6 k-points, spin-polarised): 11 to 19 min each on 4 vCPUs (Intel Xeon).", "PBEsol+U single point, 2 runs (20 atoms, 6 k-points, spin-polarised): 94 s to 6.6 min each on 4 vCPUs.", "PBEsol+U search for the lowest filling of the orbitals (20 atoms, 6 k-points, spin-polarised, light settings): 2.7 min on 4 vCPUs (Intel Xeon).", "HSE06 single point with band energies, with its SCF unconverged, 2 runs (20 atoms, 36 k-points, bands at 11 k-points, spin-polarised): 8.9 to 11 min each on 32 vCPUs (AMD EPYC).", "Together these used 45 vCPU-hours."]}}